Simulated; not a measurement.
{"formula": "Ca2PbUO6", "space_group": "R3", "property": "relaxed structure and formation energy", "method": {"name": "r²SCAN", "program": "dft", "known_error": "On compounds of Pa to Cm in our tests, with or without rVV10, it missed over 50 measured formation enthalpies by 0.07 to 0.08 eV per atom and 147 volumes by 2.2% on average. Its competing phases and elements may have used any of our builds. Put on one zero, their energies agreed within 0.13 meV per atom in nine of ten, but about one magnetic run in fifty ended in another state."}, "notes": ["A learned potential took the relaxation's first steps, and DFT finished it. No distortion of lower symmetry was looked for, except any that an order of spins or orbitals brings, so the crystal may be unstable against one.", "The values with spin–orbit coupling rest on a further run, with no atom moved. All the others leave it out. With Pa to Cm we haven't tested the coupling's effect on the formation energy against measurement, and it can differ much between functionals and between programs.", "The hull is built from a list of measured and predicted phases of these elements, in the same method. Most of those were relaxed by a learned potential and then loosely by DFT, which in a few left the potential's cell as it was.", "In our tests the cohesive energies of Th to Cm missed by up to 1 eV per atom.", "Without spin–orbit coupling, which lowers free atoms of Tl, Pb, Bi and Po, the cohesive energy is too high.", "A label such as Ca1 counts that element's sites, in the structure's order.", "The formation energy is relative to fcc Ca, fcc Pb, α-U and O₂ molecules.", "Our list of phases has no other structure of this formula, so none was compared.", "Uranium has no stable isotope, so this crystal is radioactive.", "Where empty 5f levels set the gap, that in r²SCAN can be far narrower than a hybrid functional's, and we haven't tested it against measurement.", "With spin–orbit coupling a gap in r²SCAN is usually too narrow, so it needn't be nearer the real one than the gap without."], "values": {"formation_energy_eV_per_atom": -2.923, "energy_above_hull_meV_per_atom": 81, "cohesive_energy_eV_per_atom": 5.87, "band_gap_eV": 1.77, "gap_is_direct": true, "least_direct_gap_eV": 1.77, "density_g_per_cm3": 6.57, "volume_Å3_per_atom": 15.7, "magnetic_order": "none", "formation_energy_with_spin_orbit_eV_per_atom": -2.917, "band_gap_with_spin_orbit_eV": 1.57, "least_direct_gap_with_spin_orbit_eV": 1.57, "dimensions_of_bonding": 3, "is_polar": true, "nearest_neighbours_Å": {"U–O": 2.09, "Ca–O": 2.3, "Pb–O": 2.43}, "neighbours": {"Ca1": "6 O (3 at 2.30 and 3 at 2.43 Å) [CaO₆ octahedron, angles 73 to 106°]", "Ca2": "6 O (3 at 2.34 and 3 at 2.50 Å) [CaO₆ octahedron, angles 68 to 106°]", "Pb": "6 O (3 at 2.43 and 3 at 2.70 Å)", "U": "6 O (3 at 2.09 and 3 at 2.10 Å) [UO₆ octahedron, angles 83 to 99°]", "O1": "1 U at 2.10 Å, 2 Ca at 2.30 and 2.50 Å and 1 Pb at 2.43 Å", "O2": "1 U at 2.09 Å, 2 Ca at 2.34 and 2.43 Å and 1 Pb at 2.70 Å"}, "shortest_distances_of_other_pairs_Å": {"Ca–U": 3.27, "Ca–Pb": 3.35}, "lowest_mixture_of_other_formulas": [{"formula": "Ca3UO6", "space_group": "R-3", "share_of_atoms": 0.5, "formation_energy_eV_per_atom": -3.422, "structure_is_from": "the Materials Project"}, {"formula": "CaUO4", "space_group": "R-3m", "share_of_atoms": 0.3, "formation_energy_eV_per_atom": -3.479, "structure_is_from": "the Materials Project"}, {"formula": "PbO", "space_group": "P4/nmm", "share_of_atoms": 0.2, "formation_energy_eV_per_atom": -1.248, "structure_is_from": "the Materials Project"}], "energy_above_that_mixture_meV_per_atom": 81}, "structure": {"cell": {"a": 5.914, "c": 15.554}, "sites": [["Ca", "3a", 0, 0, 0], ["Ca", "3a", 0, 0, 0.4865], ["Pb", "3a", 0, 0, 0.2156], ["U", "3a", 0, 0, 0.6967], ["O", "9b", 0.0142, 0.736, 0.6096], ["O", "9b", 0.0113, 0.3694, 0.4278]], "relaxed_in": "r²SCAN", "before_relaxation": {"source": "a calculated one from the Alexandria database", "space_group": "R3", "cell": {"a": 5.955, "c": 15.76}, "sites": [["Ca", "3a", 0, 0, 0], ["Ca", "3a", 0, 0, 0.4862], ["Pb", "3a", 0, 0, 0.2148], ["U", "3a", 0, 0, 0.6962], ["O", "9b", 0.0124, 0.7346, 0.61], ["O", "9b", 0.0132, 0.3705, 0.4274]]}}, "notes_on_the_results": {"notes": ["Through its 6 O, Ca1 shares a face with 1 Pb, edges with 3 U, and corners with 6 Ca (Ca–O–Ca 121 to 134°) and 3 Pb. Through its 6 O, Ca2 shares a face with 1 U, edges with 3 Pb, and corners with 6 Ca (Ca–O–Ca 121 to 134°) and 3 U. Through its 6 O, Pb shares a face with 1 Ca, edges with 3 Ca, and corners with 3 Ca and 6 U. Through its 6 O, U shares a face with 1 Ca, edges with 3 Ca, and corners with 3 Ca and 6 Pb.", "No moments survive from a start with parallel spins.", "The band gap is direct, at the zone-boundary point k = (0.5, 0, 0.5). Here k is in the reciprocal axes of the conventional cell."]}, "run_times": {"relaxation_and_ground_state": ["The learned potential PET-OMat, first guess at the structure, which DFT may not use (10 atoms): 8 s on 4 vCPUs (AMD EPYC).", "r²SCAN single point, 3 runs (10 atoms): from 5 s (50 k-points) to 12 s (320 k-points) on 4 vCPUs (AMD EPYC), summing to 25 s.", "r²SCAN relaxation (10 atoms, 4×4×4 k-mesh, 6 steps): 27 s on 4 vCPUs (AMD EPYC).", "r²SCAN single point with band energies, 2 runs (10 atoms, 4×4×4 k-mesh): 6 s (bands at 24 k-points) and 11 s (bands at 82 k-points) on 4 vCPUs (AMD EPYC).", "r²SCAN+SOC single point with band energies (10 atoms, 50 k-points, bands at 9 k-points): 11 s on 4 vCPUs (AMD EPYC).", "r²SCAN+SOC single point with band energies (10 atoms, 50 k-points, with a search for the band edges over many further k-points): 13 s on 16 vCPUs (Intel Xeon).", "Together these used 9.3 vCPU-minutes."]}}